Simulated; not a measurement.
{"formula": "Ca4Ag3Au2", "space_group": "P-3m1", "property": "plasma frequency and Fermi velocity", "method": {"name": "r²SCAN", "program": "The DFT code and BoltzTraP2 26.3.1", "known_error": "In our tests on 28 metals, its plasma frequencies missed the measured ones by 13% in the median and were mostly too high, most of all in the magnets Fe and FeSn, at 1.7 and 2.6 times the measured."}, "notes": ["BoltzTraP2 interpolated the bands from 303 irreducible k-points. The sums over the Fermi surface are at 300 K, without spin–orbit coupling. The plasma frequency is Drude's, unscreened. All electrons are taken to have one mean free path λ, which isn't calculated. Correlations that make electrons heavier are left out."], "structure": {"cell": {"a": 4.946, "c": 10.16}, "sites": [["Ca", "2c", 0, 0, 0.3307], ["Ca", "2d", "1/3", "2/3", 0.1101], ["Ag", "1a", 0, 0, 0], ["Ag", "2d", "1/3", "2/3", 0.5135], ["Au", "2d", "1/3", "2/3", 0.8035]], "relaxed_in": "r²SCAN", "starting_structure": "a calculated one from the Alexandria database"}, "values": {"plasma_frequency_eV": 4.19, "rms_fermi_velocity_1e5_m_per_s": 6.09, "resistivity_times_mean_free_path_1e-16_ohm_m2": 18.1, "lowest_plasma_frequency_eV": 3.72, "highest_plasma_frequency_eV": 4.4, "resistivity_times_mean_free_path_along_best_axis_1e-16_ohm_m2": 16.8, "resistivity_times_mean_free_path_along_worst_axis_1e-16_ohm_m2": 21.5}, "ground_state": {"method": "r²SCAN", "program": "dft", "energy_above_hull_meV_per_atom": 58, "magnetic_order": "none"}, "notes_on_the_results": {"notes": ["The plasma frequency is 4.40 eV in the ab plane and 3.72 along c, with a root mean square of 4.19. On their own k-mesh, these sums have 0.43 states per eV and atom at the Fermi level.", "The resistivity times λ is 16.8 × 10⁻¹⁶ Ω m² in the ab plane and 21.5 along c, with a harmonic mean of 18.1."]}, "run_times": {"this_property": ["r²SCAN single point with band energies (9 atoms, 243 k-points, bands at 54 k-points): 21 s on 4 vCPUs (AMD EPYC).", "r²SCAN single point with band energies, 4 runs (9 atoms, 243 k-points): from 10 s (bands at 119 k-points) to 18 s (bands at 320 k-points) on 16 vCPUs (AMD EPYC), summing to 53 s.", "BoltzTraP2, band interpolation and Boltzmann transport, 3 runs (9 atoms, 5 bands): from 4 s (54 irreducible k-points) to 5 s (119 irreducible k-points) on 4 vCPUs (AMD EPYC), summing to 13 s.", "Together these used 16 vCPU-minutes."]}}